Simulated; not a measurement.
{"formula": "Al2CrO5", "space_group": "Cmcm", "property": "magnetocrystalline anisotropy and orbital moments", "method": {"name": "r²SCAN with spin–orbit coupling, in the projected form, by second variation", "program": "dft", "known_error": "Our tests hardly cover such a crystal, and so don't give its error. r²SCAN has no unique form for spins that can tilt. On 60 random magnets with small cells, in the DFT code but with older PAW data and coarser k-meshes, the spin–orbit part in its multicollinear form, which we trust less, differed from the projected form's by a median of 21%, and had the other sign for 6. In the projected form, second variation came within 10% of self-consistent runs for 56 of the 58 of those that had both."}, "notes": ["These values belong to the calculated collinear order, which may well not be the real one, and another order would have others.", "Spin–orbit coupling is added to the collinear state by second variation. In r²SCAN the spin moments within atomic spheres are Cr ±1.59 μB. This calculation leaves out the U, so its moments and gap differ from the ground state's. Without spin–orbit coupling, and on a rough k-mesh, the gap is about 0.9 eV.", "The anisotropy is for 0 K, and includes the dipolar energy. We haven't tested the orbital moments against measurements.", "The remaining notes are on the crystal's structure and ground state.", "In our tests on oxides, the gap in r²SCAN with a U missed measured ones by 0.5 eV on average, and was about as often too wide as too narrow.", "r²SCAN+U can choose the wrong magnetic order, or give one to a crystal that really has none."], "caution": "Some of these results are doubtful; see the notes after them.", "structure": {"cell": {"a": 3.562, "b": 9.333, "c": 9.478}, "sites": [["Al", "8f", 0, 0.1403, 0.0596], ["Cr", "4c", 0, 0.816, 0.25], ["O", "4c", 0, 0.2383, 0.25], ["O", "8f", 0, 0.0476, 0.6163], ["O", "8f", 0, 0.3122, 0.5716]], "relaxed_in": "r²SCAN+U (U = 1 eV on Cr)", "starting_structure": "a calculated one from the Alexandria database"}, "values": {"anisotropy_constant_MJ_per_m3": 0.067, "anisotropy_energy_meV_per_magnetic_atom": 0.033, "easy_axis": "c", "hard_axis": "[−0.09 1 0]", "direction_is_clear_of_the_known_error": false, "orbital_moments_μB": {"spins along c": {"Cr": -0.029}, "spins along [1 0.01 0]": {"Cr": -0.029}}}, "ground_state": {"method": "r²SCAN+U", "program": "dft", "energy_above_hull_meV_per_atom": 62, "magnetic_order": "antiferromagnetic"}, "notes_on_the_results": {"notes": ["In the calculated order, spins are opposed in all of the Cr–Cr pairs at 3.56 Å and in half at 4.99 Å. The real crystal's pattern can be another.", "These values may be far off, even in sign, since it is an insulator whose Cr has 2 of one spin's d orbitals, and none of the other's, over 80% full.", "The easiest direction comes out as c. Spins along [1 0.01 0] cost 0.0331 meV per magnetic atom more, and along [−0.09 1 0], the hardest, 0.1216. The barrier between the first two is K = 0.067 MJ/m³. K is less than semilocal functionals usually miss by in an insulator, so which direction is easier isn't settled. The order has less symmetry than the crystal, and this is for the domain whose spins are reversed by the shortest step along [1 −1 0] and kept by that along [110].", "In meV per magnetic atom, the energy along [1 0.01 0] less that along c is made of +0.0175 from spin–orbit coupling in second variation and +0.0155 from the dipolar fields between the atoms (without a sample's shape). Half the change in each element's spin–orbit energy is Al −0.0002, Cr +0.0163, O +0.0013. That splits what two elements cause together equally between them, and would add up to the first part if second order were exact.", "Orbital moments are means over a site's atoms, projected on orthogonalised (Löwdin) atomic orbitals, in second variation, and positive where parallel to the atom's spin.", "The dipolar part is summed over the spin density of the run without spin–orbit coupling. It leaves out each atom's field on itself, taking an atom to be all the points that lie nearest to it. With touching spheres as the atoms, it would be +0.0164 meV per magnetic atom, in place of +0.0155.", "In its projected form, r²SCAN sees the spin density only along the direction that is being tested, so a tilt of the spins away from that direction has no exchange field.", "The finest k-mesh has 384 points, with a smearing of 0.05 eV. The directions are compared by their free energies at that smearing. The PAW data and the cutoff, of 594 eV, are the defaults of the DFT code.", "The remaining notes are on the crystal's structure and ground state.", "Another structure of this formula, one from the Materials Project in space group C2/c, lies 12 meV per atom below the crystal."]}, "run_times": {"this_property": ["r²SCAN single point, 2 runs (32 atoms, spin-polarised): 83 s (40 k-points) and 94 s (48 k-points) on 4 vCPUs (Intel Xeon).", "NumPy and SciPy, dipolar sum over the spin density: 54 s on 4 vCPUs (Intel Xeon).", "r²SCAN single point with force-theorem magnetic anisotropy, continued from the converged state, 2 runs (32 atoms, 48 k-points, spin-polarised): 4.8 min and 21 min (384-point k-mesh for the non-self-consistent bands) on 4 vCPUs (Intel Xeon).", "Together these used 2.0 vCPU-hours."]}}